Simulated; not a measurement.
{"film": "amorphous In–Zn oxide (In:Zn = 5:1)", "defect": "one added H", "method": "Plane-wave PAW DFT in VASP 6.6.1, with the potentials In_d, Ga_d_GW, Zn, O and H, at 450 eV, in a periodic amorphous cell of about 72 metal atoms, made self-consistent at the one k-point (¼, ¼, ¼). Each run begins with a rough one in PBEsol, which in a charged cell gives a BRMIX warning, as it starts from neutral atoms. Every run is a single point at a structure that r²SCAN relaxed in our DFT code, in a cell that a learned potential had quenched. A defect's structure is a minimum from a search about one site. It needn't be the lowest there, nor its charge the stable one. The cell has one defect for about 100 O, and a uniform background cancels any charge. Its O are matched to the perfect film's by the least movement, which also names any vacant site, and a distance from the defect is from the nearest of that site and its H. r²SCAN and LAK are meta-GGAs, and HSE06 is a screened hybrid. A hyperfine coupling, as ESR or ENDOR sees it, is between the cell's one unpaired electron and a nucleus, with the atoms at rest, scalar relativity and no spin–orbit coupling. It has an isotropic (Fermi contact) part and a dipolar one, and its principal values include both. The core's polarisation is included for O, and left out for the metals. The nuclear g-factors are 5.586 for ¹H, −0.758 for ¹⁷O, 1.231 for ¹¹⁵In, 1.344 for ⁶⁹Ga and 0.350 for ⁶⁷Zn, from PySCF's table. An atom's spin is that within its own sphere, so the atoms' spins add up to less than one, and H's small sphere holds only about 37% of a neutral H atom's. The spread is the share of the atoms over which the spin lies, by the participation ratio of their spins' sizes. The pattern's standard deviation is that in field of all the ESR lines together, resolved splittings included, from the couplings of all the cell's In, Ga and H, taken as those isotopes, over all directions, at a g of 2 and in a much greater field. It isn't one line's width, and where one nucleus gives most of it, ESR may see separate lines. In, Ga and Zn count as bonded to O within 2.65, 2.35 and 2.5 Å, and to H within 2.45, 2.2 and 2.25, and H to O within 1.3. Sites with no such form, which can be most of them, give no value. Two sites that lead to one form count once, and a quantity is over those that have it in all its methods.", "film's_making": "The film is modelled by 7 cubic, periodic and stoichiometric cells of 174 atoms, with no surface and no hydrogen of their own. A learned potential cooled each from a melt, at 30 K/ps from 1,900 to 700 K, at no pressure. Most compositions were cooled more slowly, but those like this one then tend to crystallise. 1 more of this film's cells was dropped for beginning to crystallise. r²SCAN relaxed the cells to zero pressure, though a cube keeps a shear stress of about 1 GPa, and aged them: it put a vacancy (neutral, and +2) or a proton at each O, or a hydride beside each metal atom, relaxed, undid that and relaxed again, and kept any form that was over 0.04 eV lower with no O–O or metal–metal bond. A wider search can still find lower ones. A sputtered or ALD film isn't made so, and its structure may differ.", "known_errors": "Such a form is almost never the stable one, and many sites have none. Of about 2,100, 99% lay over the mean of the two neighbouring charges in HSE06, and a neutral H atom by 1.7 to 3.2 eV. In eight small radicals in r²SCAN, each element's largest principal values were on average within 3% of those of PySCF with all electrons. In another, whose spin lies in a p orbital of O, r²SCAN's isotropic part there was 50% too large, and HSE06's 4%. At a Zn with spin in its d shell, the core's term that is left out can exceed the isotropic coupling. In six defects' cells in r²SCAN, four k-points moved the largest isotropic coupling by at most 3%, though in three the gap closed, so a larger cell, which wasn't tried, might not hold the electron so. LAK's and HSE06's values are at r²SCAN's structure, and would differ at their own. No second code has repeated a film.", "lab_check": "Against the largest principal values at ten nuclei, of interstitial Zn in ZnSe, H in CaF₂, muonium in MgO and the radicals ZnH, GaO and InO, HSE06's median miss was 5%, with eight within 30%, which passes our bars of 15% and three quarters. r²SCAN's was 5%, and LAK's 6%. But the only Ga and In among them, in GaO and InO, were 46 and 68% too small in HSE06, 30 and 44% in r²SCAN, and 10 and 12% in LAK. We found no measured coupling of a vacancy, or in a film.", "summary_of": "Hyperfine couplings", "density_g/cm³": 6.63, "cells": 3, "the standard deviation of the whole ESR pattern at charge 0 (with a neutral H atom or a hole on O), in mT": {"values": 4, "how_many_of_those_are_of_a_form_that": {"relaxes to another structure in HSE06, and ionises": 3, "lies over another that a wider search found at its site": 1}, "mean": {"r²SCAN": 30.3, "LAK": 28.9, "HSE06": 33.0}, "standard_deviation": {"r²SCAN": 12.6, "LAK": 11.1, "HSE06": 12.8}, "least": {"r²SCAN": 21.4, "LAK": 21.4, "HSE06": 21.7}, "most": {"r²SCAN": 48.8, "LAK": 45.4, "HSE06": 51.4}}, "¹H's isotropic coupling at an H that isn't a hydroxyl's at charge 0 (with a neutral H atom or a hole on O), in MHz": {"values": 4, "how_many_of_those_are_of_a_form_that": {"relaxes to another structure in HSE06, and ionises": 3, "lies over another that a wider search found at its site": 1}, "mean": {"r²SCAN": 831, "LAK": 813, "HSE06": 894}, "standard_deviation": {"r²SCAN": 209, "LAK": 218, "HSE06": 194}, "least": {"r²SCAN": 635, "LAK": 613, "HSE06": 703}, "most": {"r²SCAN": 1118, "LAK": 1115, "HSE06": 1155}}}